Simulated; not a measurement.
{"formula": "Ca2Rh3Sn5", "space_group": "Cmc2_1", "property": "Mössbauer parameters", "of": {"nucleus": "119Sn"}, "method": {"name": "r²SCAN", "program": "dft", "known_error": "In our tests its isomer shifts missed 27 measured ones by 0.12 mm/s on average, and its splittings were typically a quarter off, and too large for tin(II)."}, "notes": ["The parameters are for atoms at rest. Velocities are for the γ ray of 23.87 keV. The splitting has the sign of eQVzz, for the excited level's tabulated quadrupole moment Q of −132 mb (Stone, IAEA, INDC(NDS)-0833, 2021). A site's number counts its element's sites in the structure's order.", "The isomer shift is against CaSnO₃ or SnO₂, from the density at the nucleus by a straight line that is fitted to the measured shifts of 27 sites. How well it ranks similar crystals hasn't been tested.", "Spin–orbit coupling is left out, which can move the gradients at and beside Sn. In our tests it moved some heavy elements' by next to nothing, and Bi's in Bi₂Se₃ by over half."], "structure": {"cell": {"a": 4.468, "b": 26.457, "c": 7.191}, "sites": [["Ca", "4a", 0, 0.0225, 0], ["Ca", "4a", 0, 0.3266, 0.0316], ["Rh", "4a", 0, 0.1059, 0.7474], ["Rh", "4a", 0, 0.2764, 0.5399], ["Rh", "4a", 0, 0.4486, 0.785], ["Sn", "4a", 0, 0.0972, 0.3728], ["Sn", "4a", 0, 0.2052, 0.8267], ["Sn", "4a", 0, 0.2099, 0.2485], ["Sn", "4a", 0, 0.3784, 0.4985], ["Sn", "4a", 0, 0.4517, 0.1682]], "relaxed_in": "r²SCAN", "starting_structure": "a calculated one from the Alexandria database"}, "values": {"sites": {"Sn1": {"isomer_shift_mm_per_s": 1.97, "quadrupole_splitting_mm_per_s": -1.3, "Vzz_1e21_V_per_m2": 15.7, "asymmetry": 0.08, "Vzz_axis": "at 85° to its shortest bond (to Rh)"}, "Sn2": {"isomer_shift_mm_per_s": 1.79, "quadrupole_splitting_mm_per_s": -0.47, "Vzz_1e21_V_per_m2": 5.23, "asymmetry": 0.78, "Vzz_axis": "towards a neighbouring Rh"}, "Sn3": {"isomer_shift_mm_per_s": 1.94, "quadrupole_splitting_mm_per_s": -0.82, "Vzz_1e21_V_per_m2": 9.76, "asymmetry": 0.27, "Vzz_axis": "along b"}, "Sn4": {"isomer_shift_mm_per_s": 1.97, "quadrupole_splitting_mm_per_s": 0.9, "Vzz_1e21_V_per_m2": -10.8, "asymmetry": 0.18, "Vzz_axis": "at 20° to its shortest bond (to Rh)"}, "Sn5": {"isomer_shift_mm_per_s": 1.76, "quadrupole_splitting_mm_per_s": -0.72, "Vzz_1e21_V_per_m2": 8.69, "asymmetry": 0.17, "Vzz_axis": "along c (towards a neighbouring Rh)"}}, "mean_isomer_shift_mm_per_s": 1.89}, "ground_state": {"method": "r²SCAN", "program": "dft", "energy_above_hull_meV_per_atom": 45, "magnetic_order": "none"}, "notes_on_the_results": {"notes": ["By Löwdin's projections, Sn1's valence shell holds 1.41 s and 2.66 p electrons, of which the p orbital along the axis of Vzz holds 0.78 electrons, and the two across it 0.94 each on average; Sn3's valence shell holds 1.40 s and 2.68 p electrons, of which the p orbital along the axis of Vzz holds 0.83 electrons, and the two across it 0.93 each on average; Sn4's valence shell holds 1.45 s and 2.57 p electrons, of which the p orbital along the axis of Vzz holds 0.92 electrons, and the two across it 0.82 each on average. These counts move charge from anions to cations, so they compare only between sites with like neighbours, and to about 0.03 electron. In our tests an imbalance of under 0.2 electron followed the gradient poorly. In a few test crystals an s electron was worth about +3.6 mm/s of shift, and a p electron −0.4."]}, "run_times": {"this_property": ["r²SCAN single point with electric field gradients, 2 runs (20 atoms): 38 s (288 k-points) and 69 s (450 k-points) on 16 vCPUs (AMD EPYC).", "r²SCAN single point (20 atoms, 288 k-points): 62 s on 16 vCPUs (AMD EPYC).", "Together these used 45 vCPU-minutes."]}}